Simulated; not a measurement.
{"formula": "SiP2", "space_group": "Pa-3", "property": "surface energy and work function", "of": {"face": "(1 1 1)", "terminations": ["half a plane of P, with 4 Si at 0.58 Å beneath it as cut", "half a plane of P, with 3 P at 0.72 Å beneath it as cut"]}, "method": {"name": "r²SCAN on a slab", "program": "dft", "known_error": "In our r²SCAN tests, work functions were 0.2 eV too low on average and up to 0.7 (37 faces of 16 crystals), and five elements' mean surface energies within 21% of measurement; compounds' are untested."}, "notes": ["The surface stress is rough: in our test on one face of a metal, it went from 0.8 to 1.9 N/m with the mesh and the thickness.", "The cut leaves half of one plane on each side, and a face that ends in a whole plane can have very different values.", "The cut breaks 18.5 Si–P (2.41 Å) and 0.9 P–P (2.15 Å) bonds per nm², for the two new faces together.", "The slab's two sides differ, so its energy and stress are their means, and any pair of numbers is in the order of the terminations.", "The slab is bare and stoichiometric. A learned potential (PET-OMat) chose its cut and starting positions, from which r²SCAN relaxed it, with its middle held. A reconstruction may have been missed, and no other thickness was tried.", "The remaining notes are on the crystal's structure and ground state.", "A real form can lie above another if it is made at high pressure or temperature. DFT can also misrank two forms, as r²SCAN puts rutile above anatase, and hcp Co above bcc."], "caution": "Some of these results are doubtful; see the notes after them.", "structure": {"cell": {"a": 5.725}, "sites": [["Si", "4a", 0, 0, 0], ["P", "8c", 0.3914, 0.3914, 0.3914]], "relaxed_in": "r²SCAN", "starting_structure": "a measured one from the Crystallography Open Database", "slab": {"atoms": 96, "thickness_A": 13.2, "surface_cell": {"a": 8.1, "b": 14.02, "gamma": 90.0}}}, "values": {"mean_surface_energy_J_per_m2": 1.0, "work_function_eV": [4.86, 5.55], "mean_tensile_surface_stress_averaged_over_directions_N_per_m": 1.5, "outer_atoms_move_out_from_slab_middle_A": [{"P": 0.31}, {"P": -0.22}]}, "ground_state": {"method": "r²SCAN", "program": "dft", "energy_above_hull_meV_per_atom": 14, "magnetic_order": "none"}, "notes_on_the_results": {"notes": ["Relaxing forms new P–P bonds of 2.21 Å in place of severed ones.", "It moves P atoms by up to 1.6 Å, so the values are of a face that has rearranged, and may no longer end as it was cut.", "Another cut of this face gives 1.09 J/m², as the mean of its two sides.", "The remaining notes are on the crystal's structure and ground state.", "The crystal lies 14 meV per atom above another structure of this formula, one from the Materials Project in space group Pbam, whose strongest bonds, judged by their lengths, form layers."]}, "run_times": {"this_property": ["The learned potential PET-OMat, first guess at the structure, which DFT may not use (12 atoms): 7 s on 4 vCPUs (AMD EPYC).", "The learned potential PET-OMat, screening and relaxations of candidate slabs, 4 runs: from 86 s (at most 112 atoms, 1 face) to 4.0 min (at most 112 atoms, 8 faces) on 16 vCPUs, summing to 8.4 min.", "r²SCAN relaxation in a fixed cell, 6 runs (cell with vacuum): from 24 s (24 atoms, 49 k-points, 5 steps) to 3.0 min (96 atoms, 15 k-points, 7 steps) on 16 vCPUs (AMD EPYC), summing to 8.3 min.", "r²SCAN single point, 10 runs: from 14 s (12 atoms, 1,200 k-points) to 2.6 min (96 atoms, 28 k-points, cell with vacuum) on 16 vCPUs (AMD EPYC), summing to 8.6 min.", "r²SCAN single point (12 atoms, 980 k-points): 46 s on 4 vCPUs (AMD EPYC).", "Together these used 6.8 vCPU-hours.", "These runs were for 6 cuts of its faces together."]}}